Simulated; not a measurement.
{"material": "amorphous SiO₂/largely crystalline HfO₂ with an oxide layer of 50% Ce and 50% Ge", "family": "dipole layers between amorphous silica and largely crystalline hafnia", "design": {"dopant": "Ge", "codopant": "Ce", "share": 50}, "added_cations_1e14_per_cm2": {"Ce": 3.63, "Ge": 3.63}, "method": "Learned potentials made this structure. NEP89 quenched the two films, and PET-MAD relaxed them, and then, with every mass set to 25 u, melted the middle of the stack at 5000 K, held it at 3200 K for 4.5 ps, cooled it to 1400 K in 9 ps and then to 100 K, and relaxed it. r²SCAN at 500 eV (PAW, Γ point, dipole correction) then relaxed it for up to 12 steps, towards 0.12 eV/Å. Atoms tagged 0 stayed where the potentials put them, and those tagged 2 moved as one body. The undoped stacks' and crystalline oxides' values were calculated beforehand in the DFT code, with the same PAW files. A threshold shift is the vacuum step of a blank, which is the same stack with a layer of HfO₂, less this stack's.", "check_against_measurements": "This method missed its check: for six elements, differences between mean shifts were 0.32 V off, where 0.25 was allowed and predicting no change gives 0.44. That supports a large change's direction, and not its size. The other quantities are unchecked. No measured shift was compared for Ce. No measured shift was compared for Ge.", "limits": "There is no silicon channel, gate metal or fixed charge, and the layer was put at the interface by hand. The potentials have no explicit long-range electrostatics. PET-MAD's energies favour large dipoles more than r²SCAN's do, so it probably exaggerates differences between layers. The slab's free faces can set its gap. The melt's height is fixed by an assumed volume for each oxide, which the added thickness mostly repeats.", "note": "This is one small glass. Its step scatters from glass to glass by 0.6 to 1.2 V, depending on the layer, so only the mean of many is a prediction. A state's shares are as the DFT code divides it among the atoms, and another division would give other shares.", "zero_of_the_shifts": "The blank only adds HfO₂ to HfO₂, which should shift nothing, yet its vacuum step lies 0.26 ± 0.05 V from that of the stack with no layer, for an unknown cause. So the zero of these shifts is unsure by about that much, and those from the blank were mostly more negative than the measured ones.", "threshold_shift_of_all_cells_V": {"mean": -0.392, "standard_error": 0.061, "cells": 122, "mean_from_the_stack_with_no_layer": -0.126}, "r2SCAN": {"vacuum_step_hafnia_less_silica_eV": -0.694, "slab_gap_eV": 0.863, "highest_filled_state_shares": {"Si": 0.0, "O": 0.93, "Hf": 0.05, "Ce": 0.02, "Ge": 0.0}, "lowest_empty_state_shares": {"Si": 0.0, "O": 0.03, "Hf": 0.0, "Ce": 0.97, "Ge": 0.0}, "threshold_shift_V": -0.547, "largest_force_left_eV_per_angstrom": 0.067, "dopants": {"Ce": {"effective_coordination_number": 4.77, "oxygen_bond_angstrom": 2.213, "share_of_its_oxygens_on_Si": 0.32, "share_of_its_oxygens_on_Hf": 0.47}, "Ge": {"effective_coordination_number": 3.93, "oxygen_bond_angstrom": 1.756, "share_of_its_oxygens_on_Si": 0.47, "share_of_its_oxygens_on_Hf": 0.2}}, "Si_O_Si_bridges": 41, "oxygens_on_one_Si": 14, "O_O_bonds": 0}, "structure_from_the_learned_potentials": {"cell_angstrom": [10.5, 10.5, 29.0], "elements": "Si Si O O O O Si Si O Si Si Si O O Si O O O O O Si Si Si O Si Si O O Si Si O Si O O O O O Si Si O O O O O O O O O O O Si O Si O O O Si O O O Si O O O O O O O O Si Si O O O O O Hf Hf Hf O O O Hf O O O O O Hf O Hf O Hf O O O O Hf O O Hf O Hf Hf Hf O O Hf Hf O Hf O O O O O Hf O O O O O Hf Hf Hf O Hf O Hf O O O O O O Hf O O O O O Hf O Hf O O O Ce O Ce O O O Ge Ce O O O Ge O O O O O O Ce Ge Ge", "tags": "111011101000100000101010100111110001000011100110010010100101111001100101112111111212122221212121122212221112112222121112212121122211112222221121111111111111111111111111", "positions_angstrom": [[1.733, 2.772, 15.115], [8.207, 0.972, 9.033], [1.88, 5.76, 9.487], [2.651, 1.291, 7.05], [1.399, 2.594, 16.666], [8.436, 9.145, 11.987], [2.381, 1.741, 10.798], [8.625, 1.405, 5.94], [7.68, 6.635, 12.217], [2.862, 2.906, 6.98], [1.826, 6.92, 8.333], [10.411, 3.842, 5.891], [5.308, 9.042, 14.948], [6.499, 3.457, 7.214], [7.624, 4.631, 7.258], [4.256, 3.054, 6.059], [7.015, 5.874, 6.434], [8.949, 10.359, 5.518], [5.917, 8.657, 12.229], [7.37, 8.236, 5.392], [9.622, 10.022, 11.376], [3.783, 0.12, 7.087], [2.523, 4.286, 9.762], [3.461, 9.398, 6.056], [7.297, 8.088, 11.608], [7.291, 8.768, 8.598], [8.755, 1.414, 7.584], [10.338, 6.39, 15.285], [1.345, 5.776, 15.169], [7.578, 3.921, 10.083], [4.631, 6.176, 15.283], [4.553, 1.925, 14.007], [2.096, 7.242, 5.187], [6.136, 8.044, 7.708], [7.091, 1.838, 5.454], [8.75, 4.809, 13.815], [9.135, 4.276, 6.803], [0.604, 6.722, 5.674], [6.324, 7.329, 6.245], [3.176, 3.6, 8.439], [9.988, 0.644, 12.511], [0.362, 9.025, 11.219], [7.789, 2.346, 9.766], [7.843, 4.937, 8.821], [9.776, 2.42, 5.308], [7.32, 7.963, 9.987], [1.577, 8.412, 8.924], [1.421, 3.504, 6.474], [3.222, 7.095, 7.51], [8.545, 4.319, 11.331], [3.409, 7.758, 6.032], [8.639, 8.682, 7.639], [4.708, 3.395, 11.288], [4.869, 7.239, 5.523], [3.133, 8.647, 10.933], [10.0, 7.893, 5.409], [8.78, 8.806, 5.991], [1.95, 0.41, 10.022], [7.026, 10.352, 8.846], [6.045, 3.957, 10.606], [8.916, 5.577, 12.338], [5.072, 3.049, 12.854], [1.56, 3.079, 10.293], [5.224, 0.85, 6.863], [3.758, 9.966, 8.548], [10.354, 6.232, 12.117], [3.599, 4.562, 10.971], [0.204, 5.249, 5.054], [0.657, 6.54, 7.292], [2.641, 9.466, 9.636], [5.748, 2.313, 6.342], [9.306, 0.26, 9.976], [5.937, 5.015, 17.705], [7.769, 4.067, 19.125], [8.019, 2.529, 23.941], [1.162, 7.815, 18.38], [7.732, 6.126, 18.471], [5.167, 4.483, 19.728], [4.992, 7.791, 19.719], [6.541, 0.704, 18.22], [1.045, 9.564, 20.3], [2.769, 6.034, 23.934], [10.256, 7.792, 19.798], [10.46, 2.532, 23.884], [3.655, 7.738, 18.056], [8.021, 6.028, 23.936], [2.762, 9.533, 23.938], [10.414, 7.785, 21.927], [9.165, 7.781, 23.514], [2.535, 9.623, 16.537], [6.578, 9.529, 22.413], [9.428, 2.09, 18.152], [9.166, 0.778, 23.516], [1.165, 6.263, 20.349], [7.692, 4.276, 22.124], [8.979, 2.354, 20.584], [9.005, 9.664, 19.804], [3.912, 0.78, 23.514], [5.164, 0.779, 21.929], [7.694, 0.777, 22.128], [10.171, 1.024, 16.609], [5.165, 7.778, 21.927], [3.912, 7.782, 23.511], [3.915, 4.281, 23.515], [10.096, 0.854, 19.917], [6.365, 9.483, 20.218], [1.103, 2.394, 20.28], [1.329, 6.034, 22.408], [7.676, 9.405, 18.324], [8.925, 7.719, 18.198], [6.579, 6.028, 22.412], [7.693, 7.78, 22.126], [5.164, 4.279, 21.931], [10.416, 0.78, 21.928], [3.864, 6.073, 19.976], [10.461, 6.033, 23.881], [2.244, 5.98, 18.654], [6.386, 7.802, 18.209], [0.866, 4.368, 18.633], [2.442, 7.784, 22.119], [2.444, 0.783, 22.122], [3.855, 9.466, 19.938], [6.578, 2.526, 22.414], [9.774, 4.044, 19.907], [1.326, 9.534, 22.408], [6.819, 4.07, 15.386], [5.149, 0.657, 19.747], [10.457, 9.534, 23.883], [1.329, 2.532, 22.41], [2.767, 2.533, 23.939], [3.466, 1.112, 18.709], [7.109, 0.509, 13.296], [9.126, 5.998, 19.979], [2.155, 6.717, 14.1], [5.203, 9.529, 23.881], [9.166, 4.278, 23.511], [5.209, 2.529, 23.887], [5.211, 6.033, 23.887], [8.014, 9.529, 23.946], [2.443, 4.282, 22.124], [5.763, 1.847, 15.055], [2.096, 2.608, 18.547], [10.415, 4.278, 21.925], [2.338, 9.517, 18.577], [1.252, 4.222, 14.619], [8.809, 4.796, 17.046], [3.494, 4.012, 18.651], [7.554, 2.458, 13.9], [5.736, 2.572, 20.134], [3.541, 8.046, 15.734], [0.798, 1.446, 14.683], [0.891, 0.566, 18.226], [8.873, 10.136, 16.864], [1.087, 0.443, 13.228], [7.403, 2.791, 17.467], [1.652, 9.379, 13.607], [8.722, 2.154, 15.62], [6.396, 6.105, 20.207], [6.013, 5.513, 15.961], [3.251, 2.508, 14.733], [7.436, 6.622, 15.842], [3.993, 2.06, 10.67], [2.149, 5.937, 16.551], [2.068, 1.602, 12.375], [4.367, 0.492, 13.263], [1.603, 7.616, 12.135], [8.821, 5.56, 15.467], [5.749, 9.88, 13.503]]}, "structure_after_r2SCAN": {"cell_angstrom": [10.5, 10.5, 29.0], "elements": "Si Si O O O O Si Si O Si Si Si O O Si O O O O O Si Si Si O Si Si O O Si Si O Si O O O O O Si Si O O O O O O O O O O O Si O Si O O O Si O O O Si O O O O O O O O Si Si O O O O O Hf Hf Hf O O O Hf O O O O O Hf O Hf O Hf O O O O Hf O O Hf O Hf Hf Hf O O Hf Hf O Hf O O O O O Hf O O O O O Hf Hf Hf O Hf O Hf O O O O O O Hf O O O O O Hf O Hf O O O Ce O Ce O O O Ge Ce O O O Ge O O O O O O Ce Ge Ge", "tags": "111011101000100000101010100111110001000011100110010010100101111001100101112111111212122221212121122212221112112222121112212121122211112222221121111111111111111111111111", "positions_angstrom": [[1.861, 2.982, 15.118], [8.198, 0.987, 9.037], [1.868, 5.753, 9.461], [2.651, 1.291, 7.05], [1.74, 2.74, 16.687], [8.451, 9.194, 12.007], [2.371, 1.754, 10.753], [8.625, 1.405, 5.94], [7.69, 6.688, 12.241], [2.862, 2.906, 6.98], [1.826, 6.92, 8.333], [10.411, 3.842, 5.891], [5.51, 9.142, 14.919], [6.499, 3.457, 7.214], [7.624, 4.631, 7.258], [4.256, 3.054, 6.059], [7.015, 5.874, 6.434], [8.949, 10.359, 5.518], [5.94, 8.737, 12.178], [7.37, 8.236, 5.392], [9.611, 10.117, 11.416], [3.783, 0.12, 7.087], [2.507, 4.293, 9.751], [3.461, 9.398, 6.056], [7.324, 8.129, 11.604], [7.291, 8.768, 8.598], [8.755, 1.414, 7.584], [10.502, 6.67, 15.179], [1.511, 6.026, 15.246], [7.576, 3.94, 10.088], [4.784, 6.203, 15.601], [4.594, 1.996, 13.901], [2.096, 7.242, 5.187], [6.136, 8.044, 7.708], [7.091, 1.838, 5.454], [8.807, 4.917, 13.87], [9.135, 4.276, 6.803], [0.604, 6.722, 5.674], [6.324, 7.329, 6.245], [3.176, 3.6, 8.439], [9.951, 0.762, 12.545], [0.382, 9.159, 11.273], [7.792, 2.368, 9.766], [7.843, 4.937, 8.821], [9.776, 2.42, 5.308], [7.36, 7.973, 9.988], [1.576, 8.413, 8.923], [1.421, 3.504, 6.474], [3.222, 7.095, 7.51], [8.502, 4.36, 11.367], [3.409, 7.758, 6.032], [8.639, 8.682, 7.639], [4.716, 3.411, 11.22], [4.869, 7.239, 5.523], [3.088, 8.701, 10.961], [10.0, 7.893, 5.409], [8.78, 8.806, 5.991], [1.929, 0.439, 9.959], [7.026, 10.352, 8.846], [6.018, 3.992, 10.5], [8.925, 5.624, 12.352], [5.149, 3.082, 12.76], [1.537, 3.092, 10.268], [5.224, 0.85, 6.863], [3.758, 9.966, 8.548], [10.36, 6.28, 12.102], [3.587, 4.566, 10.953], [0.204, 5.249, 5.054], [0.657, 6.54, 7.292], [2.622, 9.484, 9.631], [5.748, 2.313, 6.342], [9.3, 0.301, 9.992], [6.33, 5.25, 17.942], [8.34, 4.346, 19.238], [8.495, 2.798, 24.06], [1.561, 8.086, 18.519], [8.152, 6.358, 18.629], [5.483, 4.765, 19.879], [5.405, 8.041, 19.842], [6.923, 0.909, 18.305], [1.496, 9.844, 20.415], [3.245, 6.303, 24.053], [10.664, 8.074, 19.929], [10.936, 2.801, 24.002], [4.039, 7.947, 18.153], [8.497, 6.297, 24.054], [3.238, 9.802, 24.057], [10.89, 8.054, 22.046], [9.641, 8.05, 23.632], [2.917, 9.858, 16.634], [7.054, 9.798, 22.532], [9.742, 2.188, 18.245], [9.642, 1.047, 23.634], [1.548, 6.446, 20.444], [8.168, 4.545, 22.243], [9.473, 2.655, 20.695], [9.449, 9.928, 19.901], [4.388, 1.049, 23.632], [5.641, 1.048, 22.048], [8.17, 1.046, 22.246], [10.471, 1.175, 16.698], [5.641, 8.047, 22.045], [4.389, 8.051, 23.629], [4.391, 4.55, 23.634], [10.55, 1.121, 20.039], [6.798, 9.741, 20.333], [1.585, 2.656, 20.366], [1.805, 6.303, 22.526], [8.09, 9.624, 18.45], [9.33, 7.946, 18.324], [7.055, 6.297, 22.531], [8.169, 8.05, 22.244], [5.641, 4.549, 22.049], [10.892, 1.049, 22.046], [4.227, 6.358, 20.114], [10.938, 6.302, 23.999], [2.61, 6.224, 18.75], [6.798, 8.035, 18.337], [1.234, 4.586, 18.671], [2.919, 8.054, 22.238], [2.92, 1.053, 22.241], [4.29, 9.723, 20.016], [7.054, 2.795, 22.532], [10.276, 4.372, 20.085], [1.802, 9.803, 22.527], [6.925, 4.063, 15.681], [5.565, 0.912, 19.854], [10.933, 9.803, 24.002], [1.805, 2.802, 22.529], [3.244, 2.802, 24.058], [3.879, 1.379, 18.812], [7.154, 0.636, 13.251], [9.525, 6.304, 20.154], [2.374, 6.908, 14.173], [5.68, 9.798, 24.0], [9.642, 4.547, 23.63], [5.686, 2.798, 24.006], [5.687, 6.302, 24.005], [8.49, 9.799, 24.065], [2.92, 4.552, 22.243], [5.762, 1.933, 14.994], [2.48, 2.842, 18.577], [10.891, 4.548, 22.044], [2.751, 9.786, 18.673], [1.36, 4.46, 14.74], [9.106, 5.068, 17.042], [3.846, 4.291, 18.736], [7.622, 2.513, 14.116], [6.174, 2.853, 20.118], [3.811, 8.183, 15.87], [0.85, 1.705, 14.685], [1.282, 0.804, 18.309], [9.264, 10.228, 16.914], [1.048, 0.6, 13.271], [7.775, 3.016, 17.731], [1.539, 9.533, 13.726], [8.872, 2.217, 15.777], [6.794, 6.335, 20.334], [6.248, 5.603, 16.161], [3.3, 2.683, 14.537], [7.574, 6.753, 15.766], [3.985, 2.072, 10.624], [2.253, 6.226, 16.651], [2.078, 1.624, 12.329], [4.402, 0.531, 13.23], [1.571, 7.766, 12.271], [9.027, 5.79, 15.455], [5.83, 9.973, 13.446]]}, "run_times": ["melt and quench of 2 cells with the learned potential PET-MAD, 64 runs (168 atoms): 2,917 to 5,629 s each on 4 vCPUs (AMD EPYC, Intel Xeon).", "r²SCAN relaxation, 128 runs (168 atoms): 474 to 12,619 s each on 16 vCPUs (AMD EPYC, Intel Xeon).", "HSE06 single point, 4 runs (168 atoms): 518 to 1,249 s each on 16 vCPUs (AMD EPYC, Intel Xeon)."]}